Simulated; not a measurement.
{"formula": "Zn2NiTeO6", "space_group": "C2/c", "property": "phonon spectrum", "method": {"name": "harmonic phonons by finite displacements in r²SCAN+U", "program": "Our DFT code for the forces and phonopy 4.13 for the interpolation, with our own scripts for the force constants and sums", "known_error": "In our tests of r²SCAN, 11 of 136 crystals with a measured structure had an imaginary mode, and in 7 crystals whose lowest mode was at 20i to 73i cm⁻¹, VASP's lay within 9 cm⁻¹ of it."}, "notes": ["The force constants are from frozen waves at 6 distinct wavevectors, on a superlattice that is at least 10 Å across.", "The LO–TO splitting is from Born charges and ε∞ found by perturbation theory in our DFT code with PBEsol+U, on the crystal as relaxed in PBEsol+U, with a U of 6.2 eV on Ni, so the longitudinal modes and the highest frequency are less sure than the rest.", "The optical frequencies at Γ are without the shift of the longitudinal modes.", "The zone's boundary is listed only where a wave doubles the cell.", "The dispersion's lines are in the reciprocal axes of the conventional cell, and run from Γ up to the wave that doubles the primitive cell. A point with * is interpolated, which is least sure for the lowest branches, and can make a real mode imaginary. At ζ = 0 the longitudinal modes have their shift for that direction. A mode with * that lies below the lowest calculated one may be the interpolation's own error.", "A negative frequency is an imaginary one.", "Wavevectors q are in the reciprocal axes of the conventional cell.", "The values leave out spin–orbit coupling.", "The remaining notes are on the crystal's structure and ground state.", "In our tests on oxides of divalent Mn or Ni, the gap in r²SCAN with a U was mostly too narrow, by up to 1.8 eV.", "r²SCAN+U can choose the wrong magnetic order, or give one to a crystal that really has none."], "caution": "Some of these results are doubtful; see the notes after them.", "values": {"has_imaginary_modes": true, "most_imaginary_frequency_cm-1": -27, "most_imaginary_at": "q = (1, 0, 0)", "highest_frequency_cm-1": 752, "optical_frequencies_at_gamma_cm-1": [87, 109, 111, 116, 120, 132, 137, 144, 151, 170, 174, 179, 209, 213, 225, 246, 248, 255, 255, 256, 272, 290, 299, 319, 325, 348, 353, 354, 377, 387, 401, 413, 413, 425, 426, 434, 447, 459, 490, 497, 498, 506, 511, 512, 533, 537, 557, 561, 579, 592, 627, 631, 641, 667, 704, 717, 722], "highest_longitudinal_frequency_at_gamma_cm-1": 751, "frequencies_at_zone_boundary_cm-1": {"q = (1, 0, 0)": [-27, -20, 48, 98, 116, 120, 123, 127, 136, 137, 143, 172, 184, 189, 192, 207, 212, 215, 225, 240, 244, 252, 253, 280, 289, 297, 297, 313, 341, 350, 352, 378, 383, 399, 411, 424, 426, 426, 437, 458, 471, 474, 484, 491, 509, 527, 536, 547, 552, 563, 564, 574, 612, 638, 638, 645, 664, 723, 731, 743], "q = (1/2, 1/2, 0)": [70, 72, 81, 88, 99, 102, 114, 116, 128, 150, 159, 169, 175, 176, 184, 194, 207, 226, 230, 236, 239, 254, 276, 285, 292, 308, 311, 312, 345, 352, 359, 375, 390, 392, 416, 420, 429, 432, 448, 460, 476, 483, 495, 501, 514, 516, 526, 538, 540, 560, 569, 590, 603, 633, 641, 644, 666, 710, 723, 752], "q = (0, 0, 1/2)": [81, 81, 93, 93, 102, 102, 120, 120, 127, 127, 156, 156, 181, 181, 193, 193, 217, 217, 224, 224, 252, 252, 275, 275, 297, 297, 311, 311, 357, 357, 373, 373, 400, 400, 409, 409, 419, 419, 447, 447, 483, 483, 500, 500, 518, 518, 530, 530, 552, 552, 565, 565, 620, 620, 644, 644, 699, 699, 727, 727], "q = (1, 0, 1/2)": [86, 86, 107, 107, 110, 110, 123, 123, 135, 135, 159, 159, 166, 166, 190, 190, 218, 218, 222, 222, 238, 238, 258, 258, 294, 294, 313, 313, 362, 362, 373, 373, 389, 389, 411, 411, 427, 427, 441, 441, 462, 462, 486, 486, 525, 525, 544, 544, 566, 566, 588, 588, 602, 602, 662, 662, 687, 687, 724, 724], "q = (1/2, 1/2, 1/2)": [90, 91, 96, 97, 108, 111, 114, 126, 138, 140, 148, 149, 175, 187, 194, 195, 218, 222, 230, 232, 241, 246, 248, 265, 291, 300, 308, 313, 358, 363, 368, 378, 386, 396, 410, 411, 421, 442, 446, 450, 462, 475, 494, 504, 511, 532, 535, 540, 550, 567, 570, 584, 597, 623, 632, 665, 689, 699, 719, 734]}, "dispersion_cm-1": {"(ζ, 0, 0)": {"ζ = 0": [0, 0, 0, 87, 111, 114, 116, 120, 132, 137, 151, 154, 170, 179, 187, 209, 225, 246, 248, 249, 255, 255, 256, 272, 291, 299, 319, 325, 348, 353, 357, 377, 390, 401, 413, 413, 426, 427, 447, 458, 459, 490, 497, 501, 506, 511, 512, 537, 557, 561, 574, 579, 612, 627, 631, 641, 667, 717, 722, 737], "ζ = 1/2*": [-35, 40, 83, 95, 107, 108, 118, 124, 127, 139, 145, 164, 173, 180, 187, 210, 218, 232, 237, 241, 244, 258, 260, 280, 289, 295, 309, 321, 344, 353, 358, 381, 381, 399, 413, 418, 425, 427, 442, 462, 471, 474, 494, 502, 506, 520, 528, 535, 549, 553, 567, 588, 620, 621, 639, 644, 664, 723, 724, 741], "ζ = 7/12*": [-36, 44, 71, 100, 111, 113, 119, 125, 126, 140, 144, 162, 176, 181, 189, 208, 217, 228, 237, 239, 241, 257, 259, 283, 287, 296, 306, 319, 343, 352, 357, 381, 381, 399, 414, 420, 425, 425, 441, 463, 470, 474, 494, 497, 507, 525, 527, 538, 551, 554, 567, 584, 618, 625, 639, 644, 664, 724, 725, 742], "ζ = 1": [-27, -20, 48, 98, 116, 120, 123, 127, 136, 137, 143, 172, 184, 189, 192, 207, 212, 215, 225, 240, 244, 252, 253, 280, 289, 297, 297, 313, 341, 350, 352, 378, 383, 399, 411, 424, 426, 426, 437, 458, 471, 474, 484, 491, 509, 527, 536, 547, 552, 563, 564, 574, 612, 638, 638, 645, 664, 723, 731, 743]}, "(0, ζ, 0)": {"ζ = 0": [0, 0, 0, 87, 109, 111, 116, 120, 132, 139, 144, 168, 170, 174, 179, 213, 216, 225, 246, 248, 255, 256, 258, 272, 290, 300, 319, 325, 351, 353, 354, 377, 387, 401, 413, 425, 426, 428, 434, 459, 490, 491, 498, 502, 506, 512, 533, 537, 541, 557, 574, 579, 592, 631, 641, 648, 667, 704, 717, 751], "ζ = 1/2*": [-25, 66, 81, 89, 98, 119, 122, 124, 131, 132, 157, 161, 168, 186, 188, 201, 211, 222, 225, 241, 244, 247, 278, 280, 291, 306, 307, 315, 344, 352, 361, 371, 385, 395, 424, 428, 433, 434, 438, 443, 475, 482, 490, 509, 511, 524, 534, 539, 544, 552, 571, 584, 593, 637, 639, 647, 666, 717, 719, 751], "ζ = 1": [-27, -20, 48, 98, 116, 120, 123, 127, 136, 137, 143, 172, 184, 189, 192, 207, 212, 215, 225, 240, 244, 252, 253, 280, 289, 297, 297, 313, 341, 350, 352, 378, 383, 399, 411, 424, 426, 426, 437, 458, 471, 474, 484, 491, 509, 527, 536, 547, 552, 563, 564, 574, 612, 638, 638, 645, 664, 723, 731, 743]}, "(0, 0, ζ)": {"ζ = 0": [0, 0, 0, 87, 111, 112, 116, 120, 132, 137, 145, 151, 170, 175, 179, 209, 214, 225, 246, 248, 255, 256, 258, 272, 290, 299, 319, 325, 348, 353, 357, 377, 399, 401, 413, 413, 426, 434, 447, 459, 472, 490, 497, 506, 511, 512, 520, 537, 543, 557, 561, 579, 627, 631, 634, 641, 667, 717, 722, 732], "ζ = 1/4*": [46, 54, 83, 96, 103, 109, 116, 117, 127, 144, 154, 157, 158, 170, 188, 194, 214, 223, 235, 246, 254, 254, 269, 276, 296, 300, 310, 316, 352, 355, 362, 383, 399, 402, 406, 411, 424, 426, 446, 451, 480, 485, 495, 508, 509, 522, 523, 533, 546, 558, 561, 574, 620, 625, 639, 646, 678, 713, 723, 731], "ζ = 1/2": [81, 81, 93, 93, 102, 102, 120, 120, 127, 127, 156, 156, 181, 181, 193, 193, 217, 217, 224, 224, 252, 252, 275, 275, 297, 297, 311, 311, 357, 357, 373, 373, 400, 400, 409, 409, 419, 419, 447, 447, 483, 483, 500, 500, 518, 518, 530, 530, 552, 552, 565, 565, 620, 620, 644, 644, 699, 699, 727, 727]}}, "density_of_states": {"bin_width_cm-1": 40, "percent_of_modes": [0, 2, 8, 8, 7, 7, 6, 7, 4, 6, 7, 5, 6, 7, 5, 4, 4, 3, 3], "percent_imaginary": 0.1}, "mean_frequency_cm-1": null, "zero_point_energy_meV_per_atom": null, "vibrational_entropy_J_per_K_mol_atoms": null, "isochoric_heat_capacity_J_per_K_mol_atoms": null}, "structure": {"cell": {"a": 10.149, "b": 8.578, "c": 5.352, "beta": 111.36}, "sites": [["Zn", "8f", 0.2048, 0.091, 0.3667], ["Ni", "4e", 0, 0.4126, 0.25], ["Te", "4e", 0, 0.7572, 0.25], ["O", "8f", 0.1066, 0.4073, 0.9898], ["O", "8f", 0.1155, 0.087, 0.9783], ["O", "8f", 0.1243, 0.2591, 0.5375]], "relaxed_in": "r²SCAN+U (U = 2.4 eV on Ni)", "starting_structure": "a calculated one from the Alexandria database"}, "ground_state": {"method": "r²SCAN+U", "program": "our DFT code", "energy_above_hull_meV_per_atom": 46, "magnetic_order": "ferromagnetic", "kind_of_order_is_decided_in_this_method": false}, "notes_on_the_results": {"notes": ["There are imaginary modes at 1 of the 6 wavevectors that were calculated. The lowest calculated mode is 27i cm⁻¹ at the zone-boundary point q = (1, 0, 0). It has 30% of its kinetic energy on Te, 28% on O, 22% on Ni and 20% on Zn, and moves the atoms mostly along b. So the crystal would distort at 0 K, unless zero-point motion prevents it. Heat can make such a structure stable, which harmonic phonons can't show.", "The sums over the modes don't count as values, since they need every mode to be real. With every imaginary mode, which is 0.1% of all, taken as a real one of the same size, the sums over the zone give a mean frequency of 362 cm⁻¹, a zero-point energy of 67.3 meV per atom, and at 298 K an entropy of 19.0 and a heat capacity of 18.9 J/(K·mol of atoms). The lowest gap in the spectrum runs from 325 to 341 cm⁻¹.", "The forces are those of its calculated ferromagnetic order at 0 K.", "The remaining notes are on the crystal's structure and ground state.", "The magnetic order is undecided, since the lowest states are too close to rank with confidence.", "The gap depends on the order: in r²SCAN+U and on the same k-points, another state, with opposed spins and no net moment, has a gap that is 0.07 eV wider."]}, "run_times": {"this_property": ["Our DFT code, r²SCAN+U single point, 139 runs (spin-polarised): from 21 s (20 atoms, 128 k-points) to 87 s (40 atoms, 64 k-points) on 16 vCPUs (AMD EPYC), summing to 2.2 h.", "Our DFT code, PBEsol+U single point (20 atoms, 45 k-points, spin-polarised): 18 s on 4 vCPUs (AMD EPYC).", "Our DFT code, PBEsol+U single point, 2 runs (20 atoms, spin-polarised): 15 s (175 k-points) and 18 s (240 k-points) on 16 vCPUs (AMD EPYC).", "Our DFT code, PBEsol+U relaxation (20 atoms, 96 k-points, spin-polarised, 6 steps): 18 s on 16 vCPUs (AMD EPYC).", "Our DFT code, PBEsol+U single point with band energies, 2 runs (20 atoms, 175 k-points, spin-polarised): 14 s (bands at 15 k-points) and 30 s (bands at 172 k-points) on 16 vCPUs (AMD EPYC).", "Our DFT code, PBEsol+U DFPT permittivity and Born charges with their ground state (20 atoms, 108 k-points, further k-points of its own for the field's response, spin-polarised): 2.6 min on 16 vCPUs (AMD EPYC).", "phonopy, phonon spectrum and thermal properties from given force constants (20 atoms): 7 s on 4 vCPUs (AMD EPYC).", "phonopy, phonon density of states from given force constants (20 atoms): 4 s on 4 vCPUs (AMD EPYC).", "phonopy, phonon dispersion from given force constants (20 atoms): 2 s on 4 vCPUs (AMD EPYC).", "Together these used 37 vCPU-hours."]}}